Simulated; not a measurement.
{"formula": "K2VO(P2O7)", "space_group": "P4bm", "property": "orbital make-up of the electronic states", "method": {"name": "r²SCAN+U (U = 1 eV on V), with Löwdin's projections of the states", "program": "our DFT code", "known_error": "In our tests on eleven compounds of Cr to Ni, VASP's U, which acts on other orbitals than our DFT code's, gave the d states 1 to 9 points more of the valence edge, in one made the lowest empty state another band's, and moved the d states' centre up by up to 0.4 eV and the anion's p down by up to 0.6 in the five where those were compared, while another choice of orbitals often changes a share by 10 to 60% of itself."}, "notes": ["Our DFT code projects the states on free atoms' orbitals, made orthogonal by Löwdin's method, and our own script averages over energy, so counts and shares are approximate.", "A shell's centre is the mean energy of the middle 80% of its filled states, over all its element's atoms, and its marks are the means around their 10% and 90% points. Its count includes its share of the bonds, so a formally empty shell has one too.", "What a shell has below the lowest energy that is counted, as in the 2s bands of N, O and F, is left out, so its count can be short.", "Energies are from the valence-band top, and states are counted down to −12 eV, or −17 for K 3p. A shell may have gaps between its marks, so its centre is a mean and needn't be a level. Weight in a distant band can pull a mark far out, and the centre too.", "The U lowers the filled states of the shell that it acts on and raises the empty ones, so these figures depend on its size.", "The shares of the highest filled and the lowest empty state are means over any states that are degenerate with them. Those within 0.3 eV can differ, since a flatter band nearby can outweigh that state.", "The rest of the states lies in shells that aren't named, such as most elements' outer s, or in no orbital, as between the atoms. Most metals' empty p shells aren't projected on, so their neighbours' counts and shares take in part of that weight.", "The remaining notes are on the crystal's structure and ground state.", "r²SCAN+U can choose the wrong magnetic order, or give one to a crystal that really has none.", "A U can give moments to a compound with one d electron that really has none, as it does the metal SrVO₃, and VO₂, whose ions really pair."], "caution": "The crystal's structure or ground state is in some doubt; see the notes after the results.", "values": {"filled_shells": {"K 3p": {"electrons_per_atom": 6.0, "centre_eV": -12.24, "lower_mark_eV": -12.3, "upper_mark_eV": -12.1}, "V 3d": {"electrons_per_atom": 3.0, "centre_eV": -3.41, "lower_mark_eV": -6.6, "upper_mark_eV": -0.1}, "P 3p": {"electrons_per_atom": 1.1, "centre_eV": -6.44, "lower_mark_eV": -10.0, "upper_mark_eV": -3.5}, "O 2p": {"electrons_per_atom": 5.0, "centre_eV": -4.08, "lower_mark_eV": -7.5, "upper_mark_eV": -2.0}}, "shares_within_0.3_eV_of_the_valence_band_top_percent": {"V 3d": 73, "O 2p": 24, "P 3p": 1, "the rest": 2}, "shares_within_0.3_eV_of_the_conduction_band_bottom_percent": {"V 3d": 69, "O 2p": 25, "the rest": 6}, "shares_of_the_highest_filled_state_percent": {"V 3d": 70, "O 2p": 28, "P 3p": 1, "the rest": 2}, "shares_of_the_lowest_empty_state_percent": {"V 3d": 69, "O 2p": 24, "the rest": 6}}, "structure": {"cell": {"a": 8.323, "c": 5.365}, "sites": [["K", "4c", 0.1716, 0.6716, 0], ["V", "2a", 0, 0, 0.473], ["P", "4c", 0.3717, 0.8717, 0.4839], ["O", "2a", 0, 0, 0.7693], ["O", "2b", 0.5, 0, 0.3721], ["O", "4c", 0.3738, 0.8738, 0.7611], ["O", "8d", 0.0757, 0.2138, 0.3619]], "relaxed_in": "r²SCAN+U (U = 1 eV on V)", "starting_structure": "a measured one from the Crystallography Open Database"}, "ground_state": {"method": "r²SCAN+U", "program": "our DFT code", "energy_above_hull_meV_per_atom": 2, "magnetic_order": "antiferromagnetic"}, "notes_on_the_results": {"notes": ["The highest energy at which K 3p holds most of the states is −12.12 eV, and the next band begins 0.70 eV above that.", "The remaining notes are on the crystal's structure and ground state.", "The electrons with a U may settle in several states, and this is the lowest that a search found in this cell."]}, "run_times": {"this_property": ["Our DFT code, r²SCAN+U single point with density of states (26 atoms, 45 k-points, 539-point k-mesh for the density of states, spin-polarised): 91 s on 16 vCPUs (AMD EPYC)."]}}